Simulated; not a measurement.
{"formula": "Ti4FePt5", "space_group": "P4/mmm", "property": "orbital make-up of the electronic states", "method": {"name": "r²SCAN, with Löwdin's projections of the states", "program": "our DFT code", "known_error": "In our tests on 61 crystals, our DFT code and VASP agreed within 0.05 eV on a centre and 1 point on a share nine times in ten, but another choice of orbitals often changes a share by 10 to 60% of itself, and typically moves a centre by 0.1 eV, or by 0.3 for an early metal's d and 0.7 for a metal's p."}, "notes": ["Our DFT code projects the states on free atoms' orbitals, made orthogonal by Löwdin's method, and our own script averages over energy, so counts and shares are approximate.", "A shell's centre is the mean energy of the middle 80% of its filled states, over all its element's atoms, and its marks are the means around their 10% and 90% points. Its count includes its share of the bonds, so a formally empty shell has one too.", "Energies are from the Fermi level, and states are counted down to −12 eV, or −17 for Ti 3d. A shell may have gaps between its marks, so its centre is a mean and needn't be a level. Weight in a distant band can pull a mark far out, and the centre too.", "Densities of states are of both spins, and are converged to about 5%, except beside narrow peaks and in dips. Those at the Fermi level are averaged over about 0.1 eV, so beside a steep edge they take in its tail.", "The rest of the states lies in shells that aren't named, such as most elements' outer s, or in no orbital, as between the atoms. Most metals' empty p shells aren't projected on, so their neighbours' counts and shares take in part of that weight.", "These states are calculated without spin–orbit coupling, which would split Pt 5d.", "The remaining notes are on the crystal's structure and ground state.", "r²SCAN puts the magnetic metals Cr, Fe and Co too low in energy beside many of their compounds, so one that has been made can seem unstable, most of all where that element is among its competing phases.", "r²SCAN can give a metal moments that are too large, or that the real one lacks, and can choose the wrong order."], "values": {"filled_shells": {"Ti 3d": {"electrons_per_atom": 2.8, "centre_eV": -2.56, "lower_mark_eV": -5.5, "upper_mark_eV": -0.2}, "Fe 3d": {"electrons_per_atom": 6.6, "centre_eV": -3.12, "lower_mark_eV": -5.4, "upper_mark_eV": -0.7}, "Pt 5d": {"electrons_per_atom": 8.9, "centre_eV": -4.15, "lower_mark_eV": -5.8, "upper_mark_eV": -2.2}}, "states_at_the_fermi_level_per_eV_per_atom": 0.82, "mean_states_per_eV_per_atom_in_ranges_from_the_fermi_level": {"−1.5 to 0 eV": 0.64, "−0.3 to 0 eV": 0.84, "0 to 0.3 eV": 0.85, "0 to 1.5 eV": 1.18}, "shares_at_the_fermi_level_percent": {"Ti 3d": 57, "Pt 5d": 15, "Fe 3d": 13, "the rest": 15}, "states_at_the_fermi_level_per_eV_per_atom_of_its_element": {"Ti 3d": 1.17, "Fe 3d": 1.05, "Pt 5d": 0.25}}, "structure": {"cell": {"a": 3.342, "c": 13.79}, "sites": [["Ti", "2g", 0, 0, 0.1877], ["Ti", "2g", 0, 0, 0.3976], ["Fe", "1a", 0, 0, 0], ["Pt", "1d", 0.5, 0.5, 0.5], ["Pt", "2h", 0.5, 0.5, 0.0972], ["Pt", "2h", 0.5, 0.5, 0.2988]], "relaxed_in": "r²SCAN", "starting_structure": "a calculated one from the Alexandria database"}, "ground_state": {"method": "r²SCAN", "program": "our DFT code", "energy_above_hull_meV_per_atom": 96, "magnetic_order": "ferrimagnetic"}, "notes_on_the_results": {"notes": ["Within 1.5 eV of the Fermi level the density of states, per eV and atom and averaged over about 0.1 eV, is highest (1.39) at the upper end of that range. Within 1.5 eV of the Fermi level it is lowest (0.53) at −1.05 eV."]}, "run_times": {"this_property": ["Our DFT code, r²SCAN single point with density of states (10 atoms, 363 k-points, 2,000-point k-mesh for the density of states, spin-polarised): 62 s on 16 vCPUs (Intel Xeon)."]}}